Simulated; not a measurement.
{"formula": "MgZn2P2", "space_group": "P-3m1", "property": "spin–orbit splittings at the band edges", "method": {"name": "r²SCAN with spin–orbit coupling", "program": "dft", "known_error": "In our tests on 11 semiconductors with no atom heavier than tellurium, r²SCAN's split-off energies were typically 5% under the measured ones (in Carrier and Wei, arXiv:cond-mat/0403409), while its gaps are usually too narrow, and its spin splittings have had only one test against measurement (Sakano et al., arXiv:1205.3005)."}, "notes": ["The bands, and so the gap, were made self-consistent with spin–orbit coupling, with no atom moved.", "The crystal has an inversion, which with time reversal keeps every level twofold, so no band's spins are split.", "Coordinates of k are in the reciprocal axes of the conventional cell."], "structure": {"cell": {"a": 3.922, "c": 6.484}, "sites": [["Mg", "1a", 0, 0, 0], ["Zn", "2d", "1/3", "2/3", 0.3675], ["P", "2d", "1/3", "2/3", 0.7562]], "relaxed_in": "r²SCAN", "starting_structure": "a calculated one, made by putting other elements into a structure from the Materials Project or the Crystallography Open Database and relaxing it with the learned potential PET-OMat"}, "values": {"r²SCAN_gap_without_the_coupling_eV": 0.93, "r²SCAN_gap_with_the_coupling_eV": 0.92, "valence_top_at": "Γ", "conduction_bottom_at": "near k = (0.41, 0, 0.34)", "valence_spin_splitting_meV": 0, "valence_spin_splitting_coefficient_α_eV_Å": 0, "conduction_spin_splitting_meV": 0, "conduction_spin_splitting_coefficient_α_eV_Å": 0}, "ground_state": {"method": "r²SCAN", "program": "dft", "energy_above_hull_meV_per_atom": 0, "magnetic_order": "none"}, "notes_on_the_results": {"notes": ["Without the coupling, the valence edge at Γ has three levels within 18 meV. With it, the second pair of levels there lies 8.7 meV lower than the first, and the third 51 meV lower. The closest fit to one threefold level has a split-off energy of 44 meV. That doesn't count as a value, since unrelated levels can fit so small an energy by chance.", "Without the coupling, the conduction edge isn't a threefold level that lies clear of the other bands, so it gets no split-off energy.", "The remaining notes are on the crystal's structure and ground state.", "At its size, the gap in r²SCAN is typically 20 to 40% too narrow, by our tests, and can be under half the real one."]}, "run_times": {"this_property": ["r²SCAN+SOC single point with band energies (5 atoms, 144 k-points, with a search for the band edges over many further k-points): 6 s on 16 vCPUs (AMD EPYC)."]}}